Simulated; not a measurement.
{"series": "Capture at the levels of Mg_In in bixbyite In₂O₃", "what_changes": "the charge", "about": "These values are gathered from the members' own records, and the series may have further members that aren't given here. A pair of members is compared in the methods that have both. The methods disagree on it if two put it in opposite orders, each by more than any stated margin, and it's otherwise too close to tell if one is within that margin. Signs are counted likewise. A percentage is null where the mean size is within the margin. Agreement between methods doesn't show that they're right.", "quantities": [{"quantity": "the level above the valence band, in eV", "methods_and_checks": ["DFT, in supercells of 120 to 224 sites, with the screened hybrid HSE06, r²SCAN with 1/ε∞ of exact exchange (DD-r²SCAN), the middle-range hybrid HISS and plain r²SCAN. Each has its own band edges and its own curves, along the line between the two charges' minima. A small v is a vacancy. HSE06's levels passed their lab check, missing 55 measured ones, mostly in Si, Ge and GaN, by 0.13 eV on average (10% of the gap), while HISS's and r²SCAN's failed it. HSE06's differences within a host missed by 0.14 eV, nearly their own mean size, its only three in oxides were about 0.4 eV too shallow, and no gate oxide or silicon nitride was checked."], "members": [{"member": "(+1/0)", "note": "It lies on site 2 of In's 2 kinds (6 O at a mean 2.19 Å in the crystal). Its own record has further notes. It's outside the gap in r²SCAN. The search for starts, in HSE06 or r²SCAN, met a state well under its own lowest Mg_In(+1), at this charge or another, in which the host had rearranged further or another defect had formed. That state wasn't taken as a start. The search for starts, in HSE06 or r²SCAN, met a state well under its own lowest Mg_In(0), at this charge or another, in which the host had rearranged further or another defect had formed. That state wasn't taken as a start.", "HSE06": 0.36, "DD-r²SCAN": 0.9, "HISS": 0.84, "r²SCAN": -0.06}, {"member": "(0/-1)", "note": "It lies on site 2 of In's 2 kinds (6 O at a mean 2.19 Å in the crystal). Its own record has further notes. The search for starts, in HSE06 or r²SCAN, met a state well under its own lowest Mg_In(0), at this charge or another, in which the host had rearranged further or another defect had formed. That state wasn't taken as a start.", "HSE06": 0.8, "DD-r²SCAN": 1.31, "HISS": 1.26, "r²SCAN": 0.28}], "agreement": {"margin": 0.03, "all methods": {"on_each_pair's_order": {"disagree": 0}}, "DD-r²SCAN against HSE06": {"on_each_member's_sign": {"agree": 2, "disagree": 0}, "on_each_pair's_order": {"disagree": 0}, "mean_difference": 0.525, "mean_absolute_difference_as_percent_of_the_mean_size": 90.5, "mean_absolute_difference_in_changes_between_members_as_percent_of_their_mean_size": 6.8}, "HISS against HSE06": {"on_each_member's_sign": {"agree": 2, "disagree": 0}, "on_each_pair's_order": {"disagree": 0}, "mean_difference": 0.47, "mean_absolute_difference_as_percent_of_the_mean_size": 81.0, "mean_absolute_difference_in_changes_between_members_as_percent_of_their_mean_size": 4.5}, "r²SCAN against HSE06": {"on_each_pair's_order": {"disagree": 0}, "mean_difference": -0.47, "mean_absolute_difference_as_percent_of_the_mean_size": 81.0, "mean_absolute_difference_in_changes_between_members_as_percent_of_their_mean_size": 22.7}}}, {"quantity": "the mean of the two charges' relaxation energies, in eV", "methods_and_checks": ["DFT, in supercells of 120 to 224 sites, with the screened hybrid HSE06, r²SCAN with 1/ε∞ of exact exchange (DD-r²SCAN), the middle-range hybrid HISS and plain r²SCAN. Each has its own band edges and its own curves, along the line between the two charges' minima. A small v is a vacancy. These missed their lab check: 20 in HSE06, mostly in GaN, were too large by 0.17 eV on average (53% of their mean), as an offset and not a factor, though changes within a host were good to 28%."], "members": [{"member": "(+1/0)", "note": "It lies on site 2 of In's 2 kinds (6 O at a mean 2.19 Å in the crystal). Its own record has further notes. HSE06's, DD-r²SCAN's and r²SCAN's rest on an extended curve.", "HSE06": 0.96, "DD-r²SCAN": 1.18, "r²SCAN": 0.28}, {"member": "(0/-1)", "note": "It lies on site 2 of In's 2 kinds (6 O at a mean 2.19 Å in the crystal). Its own record has further notes. HSE06's, DD-r²SCAN's and r²SCAN's rest on an extended curve.", "HSE06": 1.12, "DD-r²SCAN": 1.24, "HISS": 1.36}]}, {"quantity": "the classical barrier to capturing an electron, in eV, where the level is in the gap and the curves give one under 2.5", "methods_and_checks": ["DFT, in supercells of 120 to 224 sites, with the screened hybrid HSE06, r²SCAN with 1/ε∞ of exact exchange (DD-r²SCAN), the middle-range hybrid HISS and plain r²SCAN. Each has its own band edges and its own curves, along the line between the two charges' minima. A small v is a vacancy. These missed their lab check: half of 16 in HSE06 were 0.12 to 2.3 eV where the measured activation energy is under 0.09, so a high one doesn't show that the real capture is slow."], "members": [{"member": "(+1/0)", "note": "It lies on site 2 of In's 2 kinds (6 O at a mean 2.19 Å in the crystal). Its own record has further notes. HSE06's rests on an extended curve."}, {"member": "(0/-1)", "note": "It lies on site 2 of In's 2 kinds (6 O at a mean 2.19 Å in the crystal). Its own record has further notes.", "HSE06": 0.02, "DD-r²SCAN": 0.09, "HISS": 0.08, "r²SCAN": 0.04}]}, {"quantity": "the classical barrier to capturing a hole, in eV, where the level is in the gap and the curves give one under 2.5", "methods_and_checks": ["DFT, in supercells of 120 to 224 sites, with the screened hybrid HSE06, r²SCAN with 1/ε∞ of exact exchange (DD-r²SCAN), the middle-range hybrid HISS and plain r²SCAN. Each has its own band edges and its own curves, along the line between the two charges' minima. A small v is a vacancy. These missed their lab check: half of 16 in HSE06 were 0.12 to 2.3 eV where the measured activation energy is under 0.09, so a high one doesn't show that the real capture is slow."], "members": [{"member": "(+1/0)", "note": "It lies on site 2 of In's 2 kinds (6 O at a mean 2.19 Å in the crystal). Its own record has further notes. HSE06's and DD-r²SCAN's rest on an extended curve.", "HSE06": 0.06, "DD-r²SCAN": 0.0}, {"member": "(0/-1)", "note": "It lies on site 2 of In's 2 kinds (6 O at a mean 2.19 Å in the crystal). Its own record has further notes. HSE06's, DD-r²SCAN's, HISS's and r²SCAN's rest on an extended curve.", "HSE06": 0.0, "DD-r²SCAN": 0.03, "HISS": 0.0, "r²SCAN": 0.02}], "agreement": {"margin": 0.03, "all methods": {"on_each_member's_sign": {"agree": 0, "disagree": 0, "too_close_to_tell": 2}, "on_each_pair's_order": {"agree": 0, "disagree": 0}}, "DD-r²SCAN against HSE06": {"on_each_member's_sign": {"agree": 0, "disagree": 0, "too_close_to_tell": 2}, "on_each_pair's_order": {"agree": 0, "disagree": 0}, "mean_difference": -0.015, "mean_absolute_difference_as_percent_of_the_mean_size": null, "mean_absolute_difference_in_changes_between_members_as_percent_of_their_mean_size": 150.0}}}]}